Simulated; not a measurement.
{"formula": "Ni4Cu3Ge", "space_group": "Pmma", "property": "optical response and colour of a metal", "method": {"name": "r²SCAN", "program": "dft", "known_error": "In our tests on 21 metals, its reflectance near 633 nm missed the measured one by 4 percentage points in the median, but by 19 to 28 in copper, TiN and AuAl₂, and in an earlier test by 38 in VN."}, "notes": ["The spectrum is that of independent particles, without local fields or spin–orbit coupling. The free electrons' damping isn't calculated, but taken as 0.1 eV. The transitions between bands are smeared by 0.1 eV, and their lifetimes, which would smooth peaks and dips, are left out.", "A reflectance is a flat surface's at normal incidence, and the colour is that of its mirror reflection in daylight. They and ε are means over polarisations. The film is free-standing and has that mean ε, and the sunlight is AM1.5G. The sphere is far smaller than the wavelength, and a value for a range is a mean over photon energy.", "r²SCAN puts the filled d bands of Cu too high, so any transitions from them begin too low, in a true metal by some tenths of an eV.", "The lowest plasmon is taken as the first energy at which ε₁ rises through zero with an ε₂ under 2, or under 5 if that zero is sharp. The strongest peak of energy loss can lie far higher. Over 8 eV ε₁ often grazes zero, so the plasmon can be many eV wide, and another zero could have counted. Its energy hasn't been tested against measurement."], "values": {"unscreened_plasma_energy_of_free_electrons_eV": 4.3, "least_unscreened_plasma_energy_over_polarisations_eV": 4.11, "polarisation_of_plasmon_and_onset": "none, as they are those of the mean ε", "lowest_plasmon_eV": 15.22, "interband_onset_eV": null, "reflectance_percent": {"450 nm": 52, "550 nm": 58, "633 nm": 63, "650 nm": 64}, "permittivity_at_633_nm": {"ε1": -8.4, "ε2": 17}, "interband_ε2": {"0.5 eV": 77, "0.75 eV": 56, "1 eV": 40, "1.25 eV": 33, "1.5 eV": 27, "2 eV": 16, "3 eV": 9.8, "5 eV": 7.1}, "plasmonic_quality_−ε1/ε2_at_633_nm": 0.49, "colour_CIELAB": {"L*": 81, "a*": 1, "b*": 6, "C*": 6}, "sunlight_absorbed_by_an_opaque_piece_percent": 36, "daylight_through_a_10_nm_film_percent": 28, "width_of_hyperbolic_range_eV": 0.0, "absorption_of_a_small_sphere_in_water_um2_per_um3": {"400 to 700 nm": 20, "700 to 1350 nm": 4.4}, "mean_interband_ε2_from_800_to_2500_nm": 45}, "structure": {"cell": {"a": 8.145, "b": 5.23, "c": 4.169}, "sites": [["Ni", "4g", 0, 0.2512, 0], ["Ni", "4k", 0.25, 0.252, 0.391], ["Cu", "2c", 0, 0, 0.5], ["Cu", "2e", 0.25, 0, 0.8938], ["Cu", "2f", 0.25, 0.5, 0.8981], ["Ge", "2d", 0, 0.5, 0.5]], "relaxed_in": "r²SCAN", "starting_structure": "a calculated one from the Alexandria database"}, "ground_state": {"method": "r²SCAN", "program": "dft", "energy_above_hull_meV_per_atom": 54, "magnetic_order": "none"}, "notes_on_the_results": {"notes": ["The free electrons' plasma energy is 4.30 eV (4.5 along a, 4.1 along b and 4.3 along c). The mean ε₁ first rises through zero at 4.14 eV, but with an ε₂ of 7.0 that is too damped to count as a plasmon. The lowest zero that is sharp, or has little loss, is the plasmon at 15.22 eV.", "The mean ε₂ of the transitions between bands is already over 1 at 0.3 eV, the lowest energy that is looked at, so no onset is given. A clear window, in which it stays under 1 just above the plasmon, is looked for only where the plasmon lies under 5 eV.", "At 633 nm, depending on the polarisation, it reflects 64% along a, 61% along b and 63% along c, a contrast of 3 points.", "The absorption of a small sphere of it in water has no strong, clear peak between 0.5 and 5 eV, but rises to 51 μm² per μm³ by 5 eV. The sphere's plasmon needs ε₁ near −3.5 and a small ε₂.", "From 5.52 eV to 5.93 eV, ε₁ is negative for one polarisation and positive for another, and that is the widest of several such stretches. But to count as hyperbolic it has to be larger in size than ε₂ in both, and no such range is 0.05 eV wide. Within that stretch it comes nearest at 5.74 eV, where ε is 0.23 + 7.6i along a, 0.08 + 7.4i along b and −0.24 + 7.7i along c."]}, "run_times": {"this_property": ["r²SCAN single point with independent-particle optics (16 atoms, 336 k-points, 168-point k-mesh for the optics, 245 bands, k·p interpolation between the k-points): 4.1 min on 4 vCPUs (Intel Xeon)."]}}